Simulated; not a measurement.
{"material": "amorphous Si₄₈N₄₀H₁₂ at 2.403 g/cm³", "family": "covalent amorphous films", "design": {"base": "Si", "second": "N", "second_percent": 40, "third": "H", "third_percent": 12, "fourth": null, "fourth_percent": 0, "packing": 88}, "nominal_atomic_percent": {"H": 12.0, "N": 40.0, "Si": 48.0}, "method": "One cell of this glass, which learned potentials quenched from the melt and DFT then relaxed. One cell's values scatter about the glass's. Springs hindered gas molecules from forming while it was hot, and where there is Si they also hinder any O from bonding to C or H. The density is an input. So fast a quench leaves far more dangling bonds than a real film has, and the composition may really crystallise or unmix. VASP then calculated the cells in r²SCAN+rVV10 at one k-point, without spin. A cell counts as relaxed if no force is over 0.15 eV/Å. A learned potential proposes how the ions follow a strain or a field, and directions in which it slides are pinned. That can leave one cell's modulus a fifth too high. The moduli are Voigt's averages, an upper bound. Neighbours are counted within 0.4 Å of the sum of their covalent radii but not across four-membered rings, and their means are over the atoms other than hydrogen. The mean bond length averages each kind of bond's median, and leaves out bonds to hydrogen. The formation energy is from the elements' crystals and molecules, whose runs had their own cutoff and k-meshes, with no correction. The electrons' responses are plain r²SCAN's. The spectrum is of independent electrons on a finer mesh, with the empty bands raised by HSE06's shift. The index is at 633 nm, from ε∞ in a finite field, with that spectrum's dispersion. A defect's absorption can pull a cell's index below √ε∞.", "check_against_measurements": {"summary": "Against measurements on deposited films, at their measured densities, this method's mean error, and its root-mean-square error in a change, were: Young's modulus 15% high and 31% (9 cases, and 4 with no value); index 31% high and 76% (10 cases, and 7 with no value); dielectric constant κ 4% low and 23% (13 cases, and 1 with no value). Over amorphous materials of all sorts, they were 1% high and 2% for 50 bond lengths, and 1% high and 13% for 53 coordination numbers. The index did no better than predicting no change. No formation energy or thermal conductivity was compared.", "properties": {"Young's modulus": {"bar": "missed, with an error in a change of 31%, against a bar of 22% and 143% for predicting no change", "least_change_taken_as_resolved": "37%"}, "dielectric constant κ": {"bar": "missed, with an error in a change of 23%, against a bar of 15% and 40% for predicting no change", "least_change_taken_as_resolved": "27%"}, "mean bond length": {"bar": "missed, with an error in a change of 2.7% among films, against a bar of 2% and 22% for predicting no change", "least_change_taken_as_resolved": "4%"}, "mean coordination number": {"bar": "missed, with an error in a change of 13% (15% among films), against a bar of 10% and 69% for predicting no change", "least_change_taken_as_resolved": "17%"}}, "failed": {"refractive index": "an error in a change of 76%, against a bar of 3.5% and 18% for predicting no change"}}, "atoms_in_the_cell": {"H": 13, "N": 43, "Si": 52}, "density_g_per_cm3": 2.403, "youngs_modulus_gpa": 137.943, "mean_coordination": 3.495, "mean_bond_length_angstrom": 1.884, "formation_energy_ev_per_atom": -0.64, "pressure_gpa": -2.523, "bulk_modulus_gpa": 81.647, "shear_modulus_gpa": 56.608, "hse06_gap_between_levels_at_gamma_ev": 1.027, "failures": ["It gave no response to a field. Its ε∞ was very uneven or far too large, as a level in the gap can make it, and is left out."], "structure_from_the_learned_potential": {"cubic_cell_side_angstrom": 11.278, "positions_angstrom": {"H": [[8.761, 9.857, 10.887], [5.713, 11.087, 10.108], [9.486, 0.884, 7.635], [0.226, 5.292, 2.442], [2.119, 2.614, 4.777], [9.266, 4.59, 2.968], [4.49, 9.517, 2.783], [5.411, 9.036, 8.357], [2.27, 10.681, 0.907], [8.912, 6.933, 8.115], [7.745, 2.24, 10.523], [10.468, 9.835, 1.754], [1.91, 8.377, 3.577]], "N": [[4.956, 4.274, 1.762], [10.731, 1.578, 9.587], [0.326, 6.691, 4.889], [10.18, 1.532, 0.669], [4.486, 6.054, 10.809], [10.858, 7.859, 10.152], [10.895, 3.089, 7.197], [2.399, 4.568, 0.879], [8.771, 10.589, 5.848], [3.618, 7.241, 8.409], [1.029, 10.338, 9.858], [3.145, 0.943, 8.973], [3.764, 2.361, 6.626], [1.97, 4.825, 6.582], [10.961, 5.438, 8.464], [2.051, 3.45, 8.643], [11.078, 4.108, 11.103], [10.957, 0.802, 4.653], [8.757, 2.343, 5.425], [2.673, 9.92, 7.707], [4.914, 11.036, 6.759], [1.738, 2.093, 11.19], [0.751, 0.479, 7.32], [0.478, 9.521, 5.5], [9.578, 10.365, 10.565], [3.334, 8.551, 5.852], [5.77, 1.866, 8.534], [9.405, 5.112, 6.261], [9.586, 7.981, 6.015], [4.424, 1.912, 3.862], [2.562, 0.128, 5.246], [0.923, 7.808, 7.677], [3.036, 8.463, 10.974], [10.179, 9.668, 8.048], [4.711, 4.576, 7.981], [10.937, 3.642, 4.436], [8.59, 6.437, 4.059], [7.922, 1.273, 10.259], [1.753, 6.14, 9.99], [7.342, 10.732, 8.187], [4.254, 3.262, 10.426], [1.113, 2.801, 2.632], [6.73, 8.684, 6.179]], "Si": [[5.081, 6.331, 8.064], [2.264, 2.865, 1.385], [10.922, 1.587, 7.931], [9.134, 0.64, 4.762], [10.757, 9.51, 9.687], [0.776, 4.261, 7.795], [9.976, 3.535, 5.815], [7.855, 0.048, 2.879], [3.868, 7.231, 4.833], [3.441, 10.25, 6.201], [5.964, 7.024, 5.986], [3.226, 7.043, 10.109], [6.15, 6.526, 10.284], [9.514, 0.776, 10.587], [0.558, 8.318, 4.179], [4.493, 2.618, 2.243], [1.862, 11.115, 8.529], [10.662, 6.985, 0.443], [11.035, 2.146, 3.528], [2.608, 8.248, 7.451], [6.173, 1.654, 3.455], [9.266, 5.51, 7.987], [0.046, 2.413, 11.0], [4.76, 8.043, 2.799], [7.308, 3.131, 4.857], [3.229, 3.863, 7.359], [8.904, 10.681, 7.529], [3.245, 1.753, 5.087], [9.849, 6.469, 5.256], [7.671, 4.712, 9.707], [6.391, 5.107, 2.28], [0.864, 4.38, 3.436], [2.155, 9.787, 11.029], [1.049, 5.33, 0.089], [8.421, 3.999, 1.927], [2.792, 2.432, 9.848], [6.544, 7.329, 1.495], [0.845, 11.218, 5.608], [10.342, 8.461, 2.307], [10.954, 8.716, 6.807], [8.258, 8.976, 5.354], [4.42, 1.181, 7.708], [0.486, 6.843, 9.053], [5.522, 3.494, 9.167], [6.677, 0.601, 9.324], [9.48, 4.89, 0.069], [8.229, 7.994, 3.192], [6.088, 9.837, 7.332], [9.237, 1.808, 2.102], [1.863, 5.71, 5.056], [4.047, 4.608, 0.315], [7.145, 5.506, 4.53]]}}, "structure_relaxed_by_dft": {"cubic_cell_side_angstrom": 11.278, "positions_angstrom": {"H": [[8.726, 9.863, 10.938], [5.721, 11.064, 10.174], [9.404, 0.935, 7.639], [0.312, 5.321, 2.449], [2.129, 2.615, 4.754], [9.4, 4.703, 2.869], [5.009, 9.576, 3.298], [5.393, 9.04, 8.417], [2.174, 10.612, 0.971], [8.899, 6.917, 8.123], [7.751, 2.27, 10.545], [10.537, 9.854, 1.746], [1.934, 8.372, 3.586]], "N": [[4.979, 4.311, 1.724], [10.711, 1.567, 9.589], [0.32, 6.695, 4.891], [10.187, 1.517, 0.679], [4.467, 6.059, 10.77], [10.802, 7.833, 10.161], [10.861, 3.059, 7.177], [2.396, 4.563, 0.868], [8.768, 10.603, 5.846], [3.584, 7.203, 8.383], [0.989, 10.319, 9.859], [3.122, 0.93, 8.962], [3.757, 2.351, 6.621], [1.942, 4.806, 6.584], [10.94, 5.406, 8.475], [2.03, 3.424, 8.631], [11.039, 4.091, 11.144], [10.977, 0.79, 4.638], [8.746, 2.335, 5.327], [2.644, 9.904, 7.697], [4.906, 11.015, 6.769], [1.736, 2.097, 11.195], [0.716, 0.451, 7.316], [0.462, 9.511, 5.496], [9.528, 10.357, 10.558], [3.332, 8.53, 5.862], [5.752, 1.846, 8.553], [9.421, 5.118, 6.246], [9.57, 7.977, 6.017], [4.445, 1.889, 3.827], [2.566, 0.122, 5.253], [0.892, 7.802, 7.69], [2.99, 8.461, 10.922], [10.158, 9.67, 8.049], [4.694, 4.561, 7.974], [10.952, 3.636, 4.429], [8.581, 6.46, 4.027], [7.913, 1.298, 10.281], [1.714, 6.127, 10.003], [7.331, 10.749, 8.208], [4.232, 3.268, 10.405], [1.123, 2.809, 2.623], [6.731, 8.668, 6.234]], "Si": [[5.077, 6.324, 8.048], [2.282, 2.87, 1.382], [10.9, 1.567, 7.929], [9.142, 0.622, 4.73], [10.711, 9.493, 9.688], [0.751, 4.231, 7.788], [9.958, 3.535, 5.79], [7.876, 0.004, 2.817], [3.844, 7.209, 4.822], [3.438, 10.224, 6.197], [5.951, 7.013, 5.978], [3.192, 7.029, 10.08], [6.131, 6.573, 10.236], [9.497, 0.771, 10.6], [0.563, 8.318, 4.165], [4.533, 2.645, 2.21], [1.837, 11.092, 8.529], [10.632, 7.0, 0.475], [11.057, 2.143, 3.529], [2.588, 8.23, 7.443], [6.173, 1.598, 3.325], [9.251, 5.485, 7.967], [0.039, 2.401, 11.006], [5.284, 8.097, 3.164], [7.503, 3.187, 4.417], [3.211, 3.854, 7.351], [8.883, 10.685, 7.532], [3.259, 1.745, 5.07], [9.836, 6.48, 5.229], [7.638, 4.736, 9.677], [6.348, 5.274, 2.243], [0.889, 4.382, 3.451], [2.092, 9.762, 11.052], [1.02, 5.321, 0.116], [8.384, 3.985, 2.066], [2.777, 2.418, 9.841], [6.584, 7.468, 1.358], [0.851, 11.201, 5.61], [10.307, 8.498, 2.33], [10.93, 8.712, 6.806], [8.24, 8.974, 5.361], [4.407, 1.164, 7.704], [0.453, 6.822, 9.056], [5.506, 3.483, 9.154], [6.661, 0.598, 9.367], [9.424, 4.851, 0.089], [8.147, 8.025, 3.195], [6.078, 9.817, 7.372], [9.245, 1.78, 2.107], [1.846, 5.723, 5.074], [4.041, 4.625, 0.285], [7.118, 5.559, 4.485]]}}, "run_times": ["melt and quenches on learned NEPs in LAMMPS, and an anneal on PET-MAD-S 1.6, 6 runs (107 to 111 atoms): 4,183 to 10,450 s each on 4 vCPUs (AMD EPYC).", "r²SCAN+rVV10 relaxation in VASP, 6 runs (107 to 111 atoms): 430 to 1,419 s each on 16 vCPUs (AMD EPYC, Intel Xeon).", "r²SCAN response to a field in VASP, 3 runs (108 atoms): 1,183 to 1,389 s each on 16 vCPUs (AMD EPYC, Intel Xeon).", "r²SCAN response to a field in VASP (again, by damped steps, as the Born charges had missed their sum rule), 2 runs (108 atoms): 2,803 to 4,404 s each on 16 vCPUs (AMD EPYC, Intel Xeon).", "r²SCAN+rVV10 force constants in VASP, 3 runs (108 atoms): 725 to 821 s each on 16 vCPUs (AMD EPYC).", "r²SCAN+rVV10 elastic constants in VASP, 6 runs (107 to 111 atoms): 783 to 1,665 s each on 16 vCPUs (AMD EPYC).", "HSE06 levels in VASP, 4 runs (107 to 108 atoms): 90 to 141 s each on 16 vCPUs (AMD EPYC).", "r²SCAN optical spectrum in VASP, 4 runs (107 to 108 atoms): 364 to 766 s each on 16 vCPUs (AMD EPYC).", "r²SCAN response to a field in VASP, with no result: 102 s on 16 vCPUs (AMD EPYC)."]}